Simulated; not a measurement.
{"formula": "Ti9Se2", "space_group": "Pbam", "property": "dilute substitutional solute", "of": {"solute": "Cu"}, "method": {"name": "r²SCAN supercell, relaxed in a fixed cell and corrected for its strain", "program": "dft", "known_error": "In pure non-magnetic metals, plain r²SCAN missed 22 measured heats of solution by 0.13 eV on average and up to 0.5, 32 changes of volume by 0.6 Å³ and up to 3.8, with transition metals' the worst, and 18 bindings with a vacancy by 0.07 eV and up to 0.2, and all three heats at saturation were 0.3 to 0.7 eV too high; no compound was checked; no magnet was checked in this functional."}, "notes": ["An element's sites are numbered in the order in which the structure lists them.", "The remaining notes are on the crystal's structure and ground state.", "r²SCAN can give a metal moments that are too large, or that the real one lacks, and can choose the wrong order."], "values": {"replaces": "Se", "heat_of_solution_from_its_element_eV": 0.16, "chemical_potential_of_the_replaced_atom_for_that_heat_from_its_element_eV": -2.82, "heat_of_solution_at_saturation_eV": 0.51, "change_of_volume_Å3_per_solute_atom": -1.7}, "structure": {"cell": {"a": 6.856, "b": 15.548, "c": 3.439}, "sites": [["Ti", "2a", 0, 0, 0], ["Ti", "4g", 0.1092, 0.4203, 0], ["Ti", "4g", 0.2195, 0.2095, 0], ["Ti", "4h", 0.0992, 0.8599, 0.5], ["Ti", "4h", 0.2165, 0.5555, 0.5], ["Se", "4h", 0.0159, 0.3019, 0.5]], "relaxed_in": "r²SCAN", "starting_structure": "a calculated one from the Materials Project"}, "ground_state": {"method": "r²SCAN", "program": "dft", "energy_above_hull_meV_per_atom": 8, "magnetic_order": "antiferromagnetic"}, "notes_on_the_results": {"notes": ["One atom of Cu took the place of one of Se or Ti in an antiferromagnetic supercell of 132 atoms that repeats every 12.4 Å, and the atoms were relaxed in the fixed cell. Each of 11 unlike sites was calculated.", "Its heat of solution on Se is 0.16 eV, counted from fcc Cu (space group Fm-3m). That is for the growth of the host that favours the solute most, with a chemical potential, counted from the element at 0 K, of −2.82 eV for Se, in equilibrium with elemental Ti and solid Ti₄₅Se₁₆ from the Materials Project. The heat would be 0.17 eV on Se, 0.30 eV on Ti1, 0.45 eV on Ti5, 0.45 eV on Ti5, 0.53 eV on Ti2, 0.54 eV on Ti2, 0.58 eV on Ti4, 0.60 eV on Ti4, 1.66 eV on Ti3 and 1.66 eV on Ti3, in the growth that favours each. At saturation the heat on Se is 0.51 eV, with chemical potentials, counted from the elements at 0 K, of −0.35 eV for Cu and −2.82 eV for Se, in equilibrium with elemental Ti, solid Ti₄₅Se₁₆ from the Materials Project and solid Ti₂Cu from the Materials Project. The higher the heat at saturation, the less dissolves.", "With the Cu on Se, relaxing moves the nearest atoms: 9 Ti by 0.02 Å inwards on average. The Cu stays on the site, and as nearest neighbours has 9 Ti at 2.58 to 2.76 Å. By the cell's stress and the host's bulk modulus, each atom of Cu would shrink the crystal by 1.7 Å³, or 10% of a mean atom's volume. The Cu has next to no moment.", "On Se the Cu would change the volume by −1.9 Å³, and has 9 Ti at 2.58 to 2.76 Å. On Ti1 it would change the volume by −6.6 Å³, and has 10 Ti at 2.63 to 2.97 Å. On Ti5 it would change the volume by −6.3 Å³, and has 9 Ti at 2.63 to 2.97 Å and 1 Se at 2.85 Å. On Ti5 it would change the volume by −6.3 Å³, and has 9 Ti at 2.63 to 2.98 Å and 1 Se at 2.85 Å.", "No site between the atoms was calculated. Each cell was relaxed again after the Cu had been pushed 0.3 Å off its place, so that no symmetry could hold it. That gained no more than 0.02 eV. A lower form may still have been missed. Zero-point motion and the entropy of vibrations are left out."]}, "run_times": {"this_property": ["Choice of a supercell, 2 runs: 1 to 2 s each on 16 vCPUs (AMD EPYC).", "r²SCAN single point, 25 runs (spin-polarised): from 3.2 min to 14 min (both of those: 132 atoms, 8 k-points) on 16 vCPUs, summing to 3.7 h.", "r²SCAN single point, 11 runs (132 atoms, 72 k-points, spin-polarised): 11 to 56 min each on 32 vCPUs, summing to 5.6 h.", "r²SCAN relaxation in a fixed cell, 33 runs (132 atoms, 8 k-points, spin-polarised): from 5.2 min to 16 min (both of those: 5 steps) on 16 vCPUs (AMD EPYC), summing to 6.0 h.", "Together these used 334 vCPU-hours.", "Its runs, timed or not, include those on the perfect crystal, but not any shared ones behind its elements' energies and its competing phases."]}}